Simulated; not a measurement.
{"formula": "HfNCl", "space_group": "R-3m", "property": "Seebeck coefficient against doping and temperature", "of": {"carriers": "holes"}, "method": {"name": "Boltzmann equation at a constant relaxation time, on r²SCAN's bands with spin–orbit coupling and without rVV10", "program": "The DFT code and BoltzTraP2 26.3.1", "known_error": "In our only tests with gaps over 1 eV in r²SCAN, on three oxides and TiCoSb, whose gaps reach 2.2 eV, it fell short of all 14 measured coefficients, typically by a third. Our checks add no k-points between the lines that a note describes, so a value can occasionally be off by several times what they show, above all where many bands cross near an edge, as in a supercell."}, "notes": ["Each mass is that of one parabolic band with as many holes and the same conductivity or Seebeck coefficient.", "The values without an axis are for grains of all orientations side by side.", "While one sign of carrier conducts, the coefficient depends on how the relaxation time changes with energy, and not on its length. The second set of values has scattering in proportion to the density of states, which in doped crystals missed measurements by more, nearly always falling short, and sometimes had the wrong sign.", "Doping only moves the Fermi level in the static crystal's bands, which is crude at 10²¹ per cm³. Phonon drag and polarons are left out, and whether the crystal can be so doped or so heated isn't calculated.", "The remaining notes are on the crystal's structure and ground state.", "The gap in r²SCAN+rVV10 is typically 20 to 30% too narrow, by our tests."], "caution": "Some of these results are doubtful; see the notes after them.", "values": {"net_doping_per_cm3": [1e+18, 1e+19, 1e+20, 1e+21], "seebeck_coefficient_microvolt_per_K": {"300 K": [509, 313, 136, 34], "600 K": [604, 406, 216, 81], "900 K": [669, 471, 278, 125]}, "seebeck_coefficient_with_scattering_by_density_of_states_microvolt_per_K": {"300 K": [458, 263, 90, -8], "600 K": [542, 344, 154, 16], "900 K": [595, 397, 203, 44]}, "seebeck_coefficient_by_axis_microvolt_per_K": {"a": {"300 K": [518, 322, 145, 55], "600 K": [625, 428, 240, 106], "900 K": [698, 500, 307, 148]}, "c": {"300 K": [499, 303, 123, -40], "600 K": [572, 374, 179, -27], "900 K": [608, 410, 212, 8]}}, "conductivity_over_relaxation_time_1e18_per_ohm_m_s": {"300 K": [0.024, 0.24, 2.2, 13], "600 K": [0.02, 0.2, 1.9, 12], "900 K": [0.016, 0.16, 1.5, 11]}, "conductivity_over_relaxation_time_by_axis_1e18_per_ohm_m_s": {"a": {"300 K": [0.019, 0.19, 1.9, 15], "600 K": [0.018, 0.18, 1.7, 15], "900 K": [0.016, 0.16, 1.6, 14]}, "c": {"300 K": [0.033, 0.33, 2.9, 8.7], "600 K": [0.024, 0.24, 2.1, 7.0], "900 K": [0.016, 0.16, 1.4, 5.7]}}, "fermi_level_below_the_valence_band_top_eV": {"300 K": [-0.09, -0.03, 0.05, 0.24], "600 K": [-0.24, -0.12, 0.01, 0.22], "900 K": [-0.42, -0.24, -0.05, 0.19]}, "conductivity_mass_in_electron_masses": {"300 K": [1.2, 1.2, 1.3, 2.1], "600 K": [1.4, 1.4, 1.5, 2.3], "900 K": [1.8, 1.8, 1.8, 2.5]}, "seebeck_mass_in_electron_masses": {"300 K": [1.1, 1.1, 1.1, 1.1], "600 K": [1.2, 1.2, 1.2, 1.4], "900 K": [1.3, 1.3, 1.3, 1.6]}, "highest_power_factor_over_relaxation_time_1e10_W_per_m_K2_s": {"300 K": 4.1, "600 K": 9.7, "900 K": 18}, "doping_at_that_power_factor_per_cm3": {"300 K": 9e+19, "600 K": 2e+20, "900 K": 1e+21}, "seebeck_coefficient_at_that_power_factor_microvolt_per_K": {"300 K": 146, "600 K": 153, "900 K": 125}, "gap_of_these_bands_eV": 2.48}, "structure": {"cell": {"a": 3.565, "c": 27.67}, "sites": [["Hf", "6c", 0, 0, 0.1196], ["N", "6c", 0, 0, 0.1976], ["Cl", "6c", 0, 0, 0.3878]], "relaxed_in": "r²SCAN+rVV10", "starting_structure": "a calculated one from the Materials Project"}, "ground_state": {"method": "r²SCAN+rVV10", "program": "dft", "energy_above_hull_meV_per_atom": 0, "magnetic_order": "none"}, "notes_on_the_results": {"notes": ["The bands have a gap of 2.48 eV, against a gap of 2.49 eV without spin–orbit coupling.", "Within 0.3 eV of their top, the valence bands have maxima at Γ (one valley).", "The sums count the calculated bands' states within 1.2 eV of the band edges, with BoltzTraP2's limit on the Fermi function's argument (fd._FD_XMAX) set to 60. For the second set, our script finds the mean squared velocity at each energy in bins of 0.005 meV, on up to eight randomly shifted k-meshes.", "BoltzTraP2 interpolated the bands from 306 k-points that symmetry leaves distinct, and misses further points near the edges by about 1 meV. The crystal's lattice planes lie up to 9.2 Å apart, so each k-point near a band edge was put on a line of 12 across the zone, at right angles to those planes. As a check, the sums were repeated with lines of half as many, and with a Fourier series that is smoother from one line to the next, each time with other random shifts. That changes the given tables of Seebeck coefficients and conductivities by 1% or less, with a coefficient's size taken as at least 86 μV/K and at most 500.", "The highest power factor is sought among the dopings of 10¹⁷ to 10²¹ per cm³ that give the coefficient the carriers' own sign, and leave the Fermi level within 0.5 eV of the gap. At 900 K it is still rising at one of those limits."]}, "run_times": {"this_property": ["r²SCAN single point, 2 runs (6 atoms): 6 s (100 k-points) and 10 s (432 k-points) on 4 vCPUs (AMD EPYC).", "r²SCAN single point with band energies, 2 runs (6 atoms, 100 k-points): 7 s (bands at 12 k-points) and 10 s (bands at 89 k-points) on 4 vCPUs (AMD EPYC).", "r²SCAN+SOC single point with band energies, 2 runs (6 atoms, 100 k-points): 7 s (bands at 95 k-points) and 9 s (bands at 49 k-points) on 16 vCPUs.", "r²SCAN+SOC single point with band energies (6 atoms, 100 k-points, bands at 7 k-points): 13 s on 4 vCPUs (Intel Xeon).", "r²SCAN+SOC single point with band energies (6 atoms, 100 k-points, bands at 201 k-points): 2.2 min on 4 vCPUs (Intel Xeon).", "BoltzTraP2, band interpolation and Boltzmann transport, 3 runs (6 atoms, 3 bands): from 6 s to 10 s (both of those: 306 irreducible k-points) on 4 vCPUs (AMD EPYC), summing to 25 s.", "BoltzTraP2, band interpolation and search for valleys (6 atoms, 3 bands, 111 irreducible k-points): 3 s on 4 vCPUs (AMD EPYC).", "Together these used 18 vCPU-minutes."]}}